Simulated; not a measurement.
{"formula": "Pa6C5H", "space_group": "C2/m", "property": "plasma frequency and Fermi velocity", "method": {"name": "r²SCAN", "program": "The DFT code and BoltzTraP2 26.3.1", "known_error": "In our tests on 28 metals, its plasma frequencies missed the measured ones by 13% in the median and were mostly too high, most of all in the magnets Fe and FeSn, at 1.7 and 2.6 times the measured."}, "notes": ["BoltzTraP2 interpolated the bands from 2227 irreducible k-points. The sums over the Fermi surface are at 300 K, without spin–orbit coupling. The plasma frequency is Drude's, unscreened. All electrons are taken to have one mean free path λ, which isn't calculated. Correlations that make electrons heavier are left out.", "In reality an actinide's 5f bands are much changed by spin–orbit coupling and by correlation, which are left out, so these figures are only a rough guide wherever those bands reach the Fermi level.", "The remaining notes are on the crystal's structure and ground state.", "Few compounds of Pa have been made, so a missing competing phase is likelier than usual.", "DFT can miss strong correlation in the 5f bands of protactinium, so the real states at the Fermi level may be quite different."], "values": {"plasma_frequency_eV": 4.28, "rms_fermi_velocity_1e5_m_per_s": 4.25, "resistivity_times_mean_free_path_1e-16_ohm_m2": 12.1, "lowest_plasma_frequency_eV": 4.12, "highest_plasma_frequency_eV": 4.37, "resistivity_times_mean_free_path_along_best_axis_1e-16_ohm_m2": 11.6, "resistivity_times_mean_free_path_along_worst_axis_1e-16_ohm_m2": 12.7}, "structure": {"cell": {"a": 6.167, "b": 10.684, "c": 6.156, "beta": 109.53}, "sites": [["Pa", "4i", 0.2477, 0, 0.7539], ["Pa", "8j", 0.2492, 0.1679, 0.2503], ["C", "2a", 0, 0, 0], ["C", "4g", 0, 0.3267, 0], ["C", "4h", 0, 0.1652, 0.5], ["H", "2d", 0, 0.5, 0.5]], "relaxed_in": "r²SCAN", "starting_structure": "a calculated one from the Alexandria database"}, "ground_state": {"method": "r²SCAN", "program": "dft", "energy_above_hull_meV_per_atom": 0, "magnetic_order": "none"}, "notes_on_the_results": {"notes": ["The plasma frequency is 4.37 eV at 6° from the normal to the ab plane, 4.35 along b and 4.12 at 6° from a, with a root mean square of 4.28. On their own k-mesh, these sums have 0.62 states per eV and atom at the Fermi level.", "The resistivity times λ is 11.6 × 10⁻¹⁶ Ω m² at 4° from the normal to the ab plane, 11.9 along b and 12.7 at 4° from a, with a harmonic mean of 12.1."]}, "run_times": {"this_property": ["r²SCAN single point with band energies, 8 runs (12 atoms, 294 k-points): from 18 s (bands at 320 k-points) to 62 s (bands at 1,114 k-points) on 16 vCPUs, summing to 4.7 min.", "BoltzTraP2, band interpolation and Boltzmann transport, 4 runs (12 atoms, 9 bands): from 4 s (129 irreducible k-points) to 29 s (2,227 irreducible k-points) on 4 vCPUs (AMD EPYC), summing to 46 s.", "Together these used 78 vCPU-minutes."]}}